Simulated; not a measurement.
{"fragment": "CH3C(O)CHC(CH2)O", "formula": "C5H6O2", "face": "ScSi(010)", "about": "Part of a network of reactions for the thermal atomic layer deposition of ScSi on itself. The slab was cut from the crystal at rev-vdW-DF2's lattice (a = 3.975, b = 9.870, c = 3.658 Å), and is 7.6 Å thick, with its lowest 50% of atoms held and Sc and Si outermost. In rev-vdW-DF2 it had the lowest surface energy of 26 endings of 9 low-index faces that aren't polar, each in its smallest cell, at chemical potentials midway between those of the film's equilibria with its two neighbouring solids. In rev-vdW-DF2's tests of this slab with Cl, CO and an adatom, a finer k-mesh than the energies' moved an energy of adsorption by up to 0.01 eV (0.6%), a wider cell (where the site was the same) by 0.007 eV (0.3%), and more held layers by 0.02 eV (1.1%), where the percentages are of those energies' mean size. Its low work function can bring the program's warning of density in the vacuum, but 7.5 Å more vacuum moved the energies of HN(CH₃)₂, CH₃ and Br by at most 0.001 eV (0.1% of their binding).", "method": "Plane-wave PAW DFT. rev-vdW-DF2 made the structures and vibrations, from starts that learned potentials proposed, and r²SCAN+rVV10, optB88-vdW and RPBE are single points on those structures. optB88-vdW is close kin to rev-vdW-DF2, so their agreement shows little, and RPBE has no dispersion, so it binds large fragments too weakly. A star marks what is adsorbed. Each fragment is alone in its cell on a clean face, where a film that grows is crowded and rough. Energies are electronic, with no zero-point energy unless they say so. The slab is Sc32Si32, with its lowest 32 atoms held, in a cell of 1.16 nm² by 25 Å, with a dipole correction. Its k-mesh is 2×2 shifted for structures and 3×3 for energies, which are extrapolated from a Gaussian smearing of 0.2 eV. Each energy had a search for lower electronic states. rev-vdW-DF2's also tested for a magnet, and the other methods have spin only where it found one. Free molecules and solids were relaxed in rev-vdW-DF2 too, in cells and meshes of their own, and each method has one cutoff for them and the slab. Atoms count as bonded within 1.22 times the sum of their covalent radii plus 0.1 Å, and hollows of different stacking aren't told apart. Wavenumbers are with the slab held still, so by the reduced mass the stretch of a bond to one of its atoms is too low, by up to about half where that atom is much the lighter.", "search": "The learned potential PET-MAD relaxed 112 starts, which were made by docking it at random sites. It then tried 96 changes to the lowest. Another learned potential relaxed 144 more starts. DFT relaxed 5 of the proposed structures.", "known_errors": ["Against 9 binding energies of H, O and small molecules on Ru, Rh and Ir, derived from measurements, the mean absolute error was 0.33 eV (29% of the mean size) in rev-vdW-DF2, 0.49 (43%) in r²SCAN+rVV10, 0.33 (29%) in optB88-vdW and 0.29 (25%) in RPBE. In rev-vdW-DF2, all of them were too strong. RPBE's error is mostly that of NH₃ and two alkanes, which it binds too weakly or not at all. In rev-vdW-DF2, 7 differences between them of over 0.2 eV (0.61 on average) were 25% off, and 100% had the right sign. So rev-vdW-DF2 missed our pass mark (0.2 eV and 25%, with differences under 50% off and 85% right in sign). Trends between faces are barely tested. No measured case had a halogen, a precursor or a large ligand, or was on Mo or a compound.", "A random 75 early fragments were searched again, about three times as hard and from another seed. In rev-vdW-DF2 that found a state over 0.1 eV lower (3% of a mean formation energy) in 6 of them, by at most 0.8 eV. The larger ones among them had had about 50 to 65 starts on PET-MAD, where later ones have 112."], "first_starts_that_became_something_else_on_PET-MAD": {"CH3C(O)CHCCH2* + O*": 4, "cyclo[C(CH3)(O)CH2C(O)CH]*": 1}, "formation_energy_eV": {"reaction": "5 CH4(g) + 2 H2O(g) → CH3C(O)CHC(CH2)O* + 9 H2(g)", "rev-vdW-DF2": 2.08, "r²SCAN+rVV10": 2.62, "optB88-vdW": 1.72, "RPBE": 4.04, "range": "2.32 eV, 89% of their mean size (0.90 eV without RPBE)", "signs": "agree"}, "in_rev-vdW-DF2": {"bonded": "C to 1 Sc; O to 1 Sc (×2)", "bonds_to_the_slab_Å": {"C1–Sc(s)": [2.45], "O5–Sc(s)": [2.01], "O13–Sc(s)": [2.02]}, "own_bonds_Å": {"C1–C4": 1.4, "C4–O5": 1.32, "C4–C6": 1.47, "C6–C8": 1.39, "C8–C9": 1.51, "C8–O13": 1.31}, "bader_charge_e": -1.48, "bader_charges_e": {"C1": -0.3, "C4": 0.66, "O5": -1.2, "C6": -0.15, "C8": 0.63, "C9": 0.0, "O13": -1.21}, "work_function_eV": {"clean": 2.93, "with_it": 3.4}, "d_band_centre_of_the_bonded_atoms_when_clean_eV": 1.38, "largest_move_of_a_slab_atom_Å": 0.19, "wavenumbers_cm-1": "67 77 97 131 147 185 208 251 299 332 384 435 511 538 589 627 668 701 768 884 944 999 1004 1007 1156 1252 1317 1340 1367 1413 1424 1446 1517 2925 2973 2977 3020 3051 3094", "poses_and_their_eV_above_it_on_the_structures_mesh": [["C to 1 Sc; O to 1 Sc (×2)", 0.0], ["C to 1 Sc; O to 1 Sc (×2)", 0.04], ["C to 1 Sc; O to 1 Sc (×2)", 0.05], ["C to 1 Sc (×4); O to 1 Sc (×2)", 0.25]], "structure_Å": "C1 0.00 0.00 2.42; H2 1.01 0.14 2.82; H3 -0.75 0.77 2.64; C4 -0.52 -1.30 2.34; O5 -1.80 -1.49 2.09; C6 0.24 -2.54 2.59; H7 -0.39 -3.34 3.00; C8 1.61 -2.72 2.62; C9 2.21 -3.92 3.30; H10 2.74 -3.58 4.21; H11 1.45 -4.66 3.61; H12 2.96 -4.40 2.65; O13 2.47 -1.86 2.12; Sc(s) 0.09 0.98 0.17; Sc(s) -2.37 -1.62 0.17; Sc(s) 2.98 -1.61 0.19"}, "run_times": ["a search for a fragment's poses with the learned potential PET-MAD (77 atoms): 841 s on 16 vCPUs (AMD EPYC).", "relaxations with a learned potential, and not DFT (77 atoms): 33 s on one shared H100.", "rev-vdW-DF2 relaxation of a slab, 6 runs (64 to 77 atoms): 66 to 290 s each on 16 vCPUs (AMD EPYC, Intel Xeon).", "rev-vdW-DF2 single point on a slab, with a search for lower electronic states, 3 runs (64 to 77 atoms): 26 to 481 s each on 16 vCPUs (AMD EPYC, Intel Xeon).", "r²SCAN+rVV10 single point on a slab, with a search for lower electronic states, 2 runs (64 to 77 atoms): 99 to 103 s each on 16 vCPUs (AMD EPYC).", "optB88-vdW single point on a slab, with a search for lower electronic states, 2 runs (64 to 77 atoms): 34 to 53 s each on 16 vCPUs (AMD EPYC, Intel Xeon).", "RPBE single point on a slab, with a search for lower electronic states, 2 runs (64 to 77 atoms): 45 to 48 s each on 16 vCPUs (AMD EPYC, Intel Xeon).", "rev-vdW-DF2 force constants of an adsorbate by finite differences in the DFT code, 3 runs (77 atoms): 266 to 323 s each on 16 vCPUs (AMD EPYC)."]}